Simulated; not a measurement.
{"formula": "LiAl3", "space_group": "Pm-3m", "property": "relaxed structure and ground state", "method": {"name": "AM05", "program": "VASP 6.6.1", "in_general": "The crystal is relaxed with density functional theory in VASP, a plane-wave PAW code, using AM05, a GGA functional, with spin. DFT starts from a learned potential's guess (PET-MAD or PET-OMat) where that lies near the starting structure, and from the starting structure too where the guess goes far. A few collinear magnetic orders are tried wherever a moment survives, and the relaxation keeps the starting symmetry unless such an order lowers it. All this is at 0 K, for perfectly ordered crystals, without zero-point energy, spin–orbit coupling, a Hubbard U or long-range dispersion forces. VASP gives the energies, forces and stresses, and our own optimiser moves the atoms and the cell, with the stress corrected for the finite cutoff."}, "structure": {"cell": {"a": 3.995}, "sites": [["Li", "1a", 0, 0, 0], ["Al", "3c", 0, 0.5, 0.5]], "relaxed_in": "AM05", "starting_structure": "a calculated one from the Materials Project", "before_relaxation": {"space_group": "Pm-3m", "cell": {"a": 3.996}, "sites": [["Li", "1a", 0, 0, 0], ["Al", "3c", 0, 0.5, 0.5]]}}, "values": {"volume_Å3_per_atom": 15.94, "density_g_per_cm3": 2.29, "formation_energy_eV_per_atom": -0.07, "band_gap_eV": 0.0, "magnetic_order": "none"}, "notes_on_the_results": {"notes": ["Relaxed LiAl₃: space group Pm-3m, 4 atoms in the primitive cell, 15.94 Å³ per atom, 2.29 g/cm³", "Neighbours: Li has 12 Al at 2.82 Å [cuboctahedron]. Al has 4 Li at 2.82 Å and 8 Al at 2.82 Å [cuboctahedron]. The shortest Li–Li distance is 4.00 Å.", "Formation energy: −0.070 eV per atom, from bcc Li (space group Im-3m) and fcc Al (space group Fm-3m).", "Magnetism: no moments survive from a start with parallel spins.", "Band gap (AM05): none, so it is a metal. The density of states at the Fermi level, averaged over about 0.1 eV, is 0.33 per eV per atom."]}, "run_times": {"this_calculation": ["VASP, AM05 single point (4 atoms, 5×5×5 k-mesh, spin-polarised, light settings): 7 s on 16 vCPUs (Intel Xeon).", "The learned potential PET-OMat, finite-difference Hessian to precondition DFT's relaxation, 2 runs (4 atoms): 9 to 12 s each on 4 vCPUs (AMD EPYC).", "VASP, AM05 relaxation, 2 runs (4 atoms, 3 steps): 13 s (500 k-points) and 24 s (13×13×13 k-mesh) on 16 vCPUs (AMD EPYC).", "VASP, AM05 single point with band energies (4 atoms, 686 k-points, bands at 100 k-points): 10 s on 16 vCPUs (AMD EPYC).", "Together these used 16 vCPU-minutes."]}}